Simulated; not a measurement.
{"formula": "La3Fe3Ga", "space_group": "Cmcm", "property": "relaxed structure and formation energy", "method": {"name": "r²SCAN", "program": "dft", "known_error": "On magnetic metals in our tests, it missed measured formation enthalpies by 0.08 eV per atom and volumes by 2% on average. Its competing phases and elements may have used any of our builds. Put on one zero, their energies agreed within 0.13 meV per atom in nine of ten, but about one magnetic run in fifty ended in another state."}, "notes": ["The hull is built from a list of measured and predicted phases of these elements, in the same method. Most of those were relaxed by a learned potential and then loosely by DFT, which in a few left the potential's cell as it was.", "In our tests the cohesive energies of 22 transition metals missed by 0.4 eV per atom on average, and a compound carries its elements' errors in proportion.", "The states at the Fermi level are averaged over about 0.1 eV.", "A label such as La1 counts that element's sites, in the structure's order.", "The formation energy is relative to double hcp La, ferromagnetic bcc Fe and α-Ga.", "Our list of phases has no other structure of this formula, so none was compared.", "r²SCAN puts the magnetic metals Cr, Fe and Co too low in energy beside many of their compounds, so one that has been made can seem unstable, most of all where that element is among its competing phases. In our tests, the formation energies of CoSb, Co₂P, Zr₂Co, HfCo₂, FeGe, FeSi and Cr₃Si lay about 0.1 to 0.2 eV per atom above measured ones, but those of Pt's alloys with Cr or Fe (CrPt₃, FePt, FePt₃ and Fe₃Pt) lay about as far below.", "r²SCAN can give a metal moments that are too large, or that the real one lacks, and can choose the wrong order."], "caution": "Some of these results are doubtful; see the notes after them.", "structure": {"cell": {"a": 4.396, "b": 10.895, "c": 13.449}, "sites": [["La", "4c", 0, -0.0183, 0.25], ["La", "8f", 0, 0.2672, 0.1068], ["Fe", "4c", 0, 0.6656, 0.25], ["Fe", "8f", 0, 0.4369, 0.5855], ["Ga", "4a", 0, 0, 0]], "relaxed_in": "r²SCAN", "before_relaxation": {"source": "a guess, made by putting other elements into a known structure and scaling its cell", "space_group": "Cmcm", "cell": {"a": 4.193, "b": 10.417, "c": 13.731}, "sites": [["La", "4c", 0, 0.0026, 0.25], ["La", "8f", 0, 0.2837, 0.1032], ["Fe", "4c", 0, 0.698, 0.25], ["Fe", "8f", 0, 0.4294, 0.587], ["Ga", "4a", 0, 0, 0]]}}, "values": {"formation_energy_eV_per_atom": 0.001, "energy_above_hull_meV_per_atom": 218, "cohesive_energy_eV_per_atom": 4.09, "band_gap_eV": 0.0, "states_at_fermi_level_per_eV_per_atom": 0.68, "unenhanced_sommerfeld_coefficient_mJ_per_K2_per_mol_of_atoms": 1.61, "density_g_per_cm3": 6.74, "volume_Å3_per_atom": 23.0, "magnetic_order": "antiferromagnetic", "kind_of_order_is_decided_in_this_method": true, "net_moment_μB_per_formula_unit": 0.0, "dimensions_of_bonding": 3, "is_polar": false, "nearest_neighbours_Å": {"Fe–Fe": 2.48, "Fe–Ga": 2.57, "La–Fe": 2.97}, "neighbours": {"La1": "7 Fe (2 at 2.97, 4 at 3.24 and 1 at 3.44 Å), 2 Ga at 3.37 Å and 6 La (2 at 3.66 and 4 at 3.74 Å)", "La2": "6 Fe at 3.12 to 3.24 Å, 3 Ga (1 at 3.25 and 2 at 3.65 Å) and 6 La at 3.64 to 3.85 Å", "Fe1": "2 Fe at 2.48 Å (126° apart) and 7 La (2 at 2.97, 4 at 3.12 and 1 at 3.44 Å)", "Fe2": "2 Fe at 2.48 and 2.68 Å, 2 Ga at 2.57 Å and 6 La (2 at 3.14, 1 at 3.18 and 3 at 3.24 Å)", "Ga": "4 Fe at 2.57 Å and 8 La (2 at 3.25, 2 at 3.37 and 4 at 3.65 Å) [icosahedron]"}, "lowest_mixture_of_other_formulas": [{"formula": "La3Ga", "space_group": "P2_1/c", "share_of_atoms": 0.571, "formation_energy_eV_per_atom": -0.38, "structure_is_from": "our own calculations"}, {"formula": "Fe", "share_of_atoms": 0.429}], "energy_above_that_mixture_meV_per_atom": 218}, "notes_on_the_results": {"notes": ["DFT reaches this structure both by itself and after a learned potential has taken the relaxation's first steps. No distortion of lower symmetry was looked for, except any that an order of spins or orbitals brings, so the crystal may be unstable against one.", "In its magnetic order, a distortion strains the crystal by up to 0.4% and shifts atoms by up to 0.02 Å, which is averaged out in the structure that is given."]}, "run_times": {"relaxation_and_ground_state": ["The learned potential PET-OMat, first guess at the structure, which DFT may not use (14 atoms): 14 s on 4 vCPUs (AMD EPYC).", "r²SCAN single point, 10 runs (14 atoms): from 15 s (96 k-points, light settings) to 2.6 min (96 k-points, spin-polarised, light settings) on 4 vCPUs, summing to 11 min.", "r²SCAN single point, 18 runs (spin-polarised): from 19 s (14 atoms, 96 k-points, light settings) to 5.6 min (28 atoms, 144 k-points) on 16 vCPUs, summing to 14 min.", "r²SCAN relaxation, 5 runs (spin-polarised): from 14 s (14 atoms, 48 k-points, 2 steps) to 2.8 min (28 atoms, 72 k-points, 11 steps) on 16 vCPUs (AMD EPYC), summing to 5.1 min.", "r²SCAN single point with band energies (28 atoms, 144 k-points, bands at 146 k-points, spin-polarised): 4.2 min on 16 vCPUs (AMD EPYC).", "Together these used 6.8 vCPU-hours."]}}